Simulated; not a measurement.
{"series": "Knocking SiF off β-Si₃N₄(0001) with 6.0 F and 6.0 NH per nm², from atom 84", "what_changes": "the kick's angle from the normal, at one azimuth", "about": "These values are gathered from the members' own records, and the series may have further members that aren't given here. A pair of members is compared in the methods that have both. The methods disagree on it if two put it in opposite orders, each by more than any stated margin, and it's otherwise too close to tell if one is within that margin. Signs are counted likewise. A percentage is null where the mean size is within the margin. Agreement between methods doesn't show that they're right.", "quantities": [{"quantity": "the least kick that takes it off, in eV", "methods_and_checks": ["Molecular dynamics in r²SCAN in VASP, on few k-points, with each threshold found to within 3%. Where surfaces are compared, each has one site, chosen for its few bonds to the host, and beside a foreign atom if any is. It needn't be the easiest site. A group's atoms all get the same velocity, and the threshold for a recoil of just one of them could be quite different. A sample was searched again in other functionals. Three thresholds in r²SCAN were checked against electron-beam damage. A threshold's largest part is the energy to free an atom, which was checked by 24 elements' cohesive energies, without zero-point or spin–orbit terms. In r²SCAN those are a mean of 0.36 eV (6%) off, and the differences between elements 0.51 eV (25%), of which 94% have the right sign. The three thresholds meet the marks that were set beforehand, and those differences miss theirs, of 20%. Neither check has a surface of this sort, so it's unchecked."], "members": [{"member": "0°", "note": "SiF(NH) leaves.", "r²SCAN": 21.3}, {"member": "25°", "note": "After a weaker kick it comes back while moving fast sideways, and might then bounce off.", "r²SCAN": 21.3}, {"member": "50°", "note": "It probably has to squeeze past another atom. After a weaker kick it comes back while moving fast sideways, and might then bounce off.", "r²SCAN": 26.8}]}, {"quantity": "the frozen removal energy, in eV", "methods_and_checks": ["In VASP, on few k-points. The energy to take the kicked atoms far away with every atom frozen, theirs and the slab's, as single points on the r²SCAN structure. The slab and the free atoms are each neutral, and each the lowest that a few starting spins led to. The other methods start from r²SCAN's electronic states, and only rVV10 has long-range dispersion. Nothing relaxes, so it's more than a desorption energy. It can't be measured."], "members": [{"member": "0°", "r²SCAN": 13.22, "r²SCAN+rVV10": 13.46, "PBEsol": 13.35, "RPBE": 11.87, "HSE06": 13.37}, {"member": "25°", "r²SCAN": 13.22, "r²SCAN+rVV10": 13.46, "PBEsol": 13.35, "RPBE": 11.87, "HSE06": 13.37}, {"member": "50°", "r²SCAN": 13.22, "r²SCAN+rVV10": 13.46, "PBEsol": 13.35, "RPBE": 11.87, "HSE06": 13.37}], "agreement": {"margin": 0.1, "all methods": {"on_each_member's_sign": {"agree": 3, "disagree": 0}, "on_each_pair's_order": {"agree": 0, "disagree": 0, "too_close_to_tell": 3}}, "r²SCAN+rVV10 against r²SCAN": {"on_each_member's_sign": {"agree": 3, "disagree": 0}, "on_each_pair's_order": {"agree": 0, "disagree": 0, "too_close_to_tell": 3}, "mean_difference": 0.24, "mean_absolute_difference_as_percent_of_the_mean_size": 1.8, "mean_absolute_difference_in_changes_between_members_as_percent_of_their_mean_size": null}, "PBEsol against r²SCAN": {"on_each_member's_sign": {"agree": 3, "disagree": 0}, "on_each_pair's_order": {"agree": 0, "disagree": 0, "too_close_to_tell": 3}, "mean_difference": 0.13, "mean_absolute_difference_as_percent_of_the_mean_size": 1.0, "mean_absolute_difference_in_changes_between_members_as_percent_of_their_mean_size": null}, "RPBE against r²SCAN": {"on_each_member's_sign": {"agree": 3, "disagree": 0}, "on_each_pair's_order": {"agree": 0, "disagree": 0, "too_close_to_tell": 3}, "mean_difference": -1.35, "mean_absolute_difference_as_percent_of_the_mean_size": 10.2, "mean_absolute_difference_in_changes_between_members_as_percent_of_their_mean_size": null}, "HSE06 against r²SCAN": {"on_each_member's_sign": {"agree": 3, "disagree": 0}, "on_each_pair's_order": {"agree": 0, "disagree": 0, "too_close_to_tell": 3}, "mean_difference": 0.15, "mean_absolute_difference_as_percent_of_the_mean_size": 1.1, "mean_absolute_difference_in_changes_between_members_as_percent_of_their_mean_size": null}}}]}